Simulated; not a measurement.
{"formula": "Y2Pd3AuGa4", "space_group": "P-4m2", "property": "optical response and colour of a metal", "method": {"name": "r²SCAN", "program": "dft", "known_error": "In our tests on 21 metals, its reflectance near 633 nm missed the measured one by 4 percentage points in the median, but by 19 to 28 in copper, TiN and AuAl₂, and in an earlier test by 38 in VN."}, "notes": ["The spectrum is that of independent particles, without local fields or spin–orbit coupling. The free electrons' damping isn't calculated, but taken as 0.1 eV. The transitions between bands are smeared by 0.1 eV, and their lifetimes, which would smooth peaks and dips, are left out.", "A reflectance is a flat surface's at normal incidence, and the colour is that of its mirror reflection in daylight. They and ε are means over polarisations. The film is free-standing and has that mean ε, and the sunlight is AM1.5G. The sphere is far smaller than the wavelength, and a value for a range is a mean over photon energy.", "The lowest plasmon is taken as the first energy at which ε₁ rises through zero with an ε₂ under 2, or under 5 if that zero is sharp. The strongest peak of energy loss can lie far higher. Over 8 eV ε₁ often grazes zero, so the plasmon can be many eV wide, and another zero could have counted. Its energy hasn't been tested against measurement."], "values": {"unscreened_plasma_energy_of_free_electrons_eV": 5.23, "least_unscreened_plasma_energy_over_polarisations_eV": 4.03, "polarisation_of_plasmon_and_onset": "across c", "lowest_plasmon_eV": 13.2, "interband_onset_eV": null, "reflectance_percent": {"450 nm": 45, "550 nm": 57, "633 nm": 70, "650 nm": 71}, "permittivity_at_633_nm": {"ε1": -11, "ε2": 10}, "interband_ε2": {"0.5 eV": 102, "0.75 eV": 50, "1 eV": 32, "1.25 eV": 20, "1.5 eV": 14, "2 eV": 9.2, "3 eV": 5.6, "5 eV": 6.8}, "plasmonic_quality_−ε1/ε2_at_633_nm": 1.0, "colour_CIELAB": {"L*": 81, "a*": 3, "b*": 13, "C*": 13}, "sunlight_absorbed_by_an_opaque_piece_percent": 32, "daylight_through_a_10_nm_film_percent": 41, "width_of_hyperbolic_range_eV": 0.0, "absorption_of_a_small_sphere_in_water_um2_per_um3": {"400 to 700 nm": 30, "700 to 1350 nm": 4.6}, "mean_interband_ε2_from_800_to_2500_nm": 37}, "structure": {"cell": {"a": 4.22, "c": 10.461}, "sites": [["Y", "2g", 0, 0.5, 0.2573], ["Pd", "1a", 0, 0, 0], ["Pd", "2g", 0, 0.5, 0.6319], ["Au", "1b", 0.5, 0.5, 0], ["Ga", "1c", 0.5, 0.5, 0.5], ["Ga", "1d", 0, 0, 0.5], ["Ga", "2g", 0, 0.5, 0.8632]], "relaxed_in": "r²SCAN", "starting_structure": "a calculated one from the Alexandria database"}, "ground_state": {"method": "r²SCAN", "program": "dft", "energy_above_hull_meV_per_atom": 49, "magnetic_order": "none"}, "notes_on_the_results": {"notes": ["The free electrons' plasma energy is 5.23 eV (5.7 across c and 4.0 along c). The plasmon is given for light polarised across c, where the crystal conducts best. That polarisation's ε₁ first rises through zero at 3.23 eV, but with an ε₂ of 5.7 that is too damped to count as a plasmon. The lowest zero that is sharp, or has little loss, is the plasmon at 13.20 eV.", "Up to 8 eV, the mean ε₂ of the transitions between bands has a local peak of 9.2 at 3.8 eV. For light polarised across c, the ε₂ of the transitions between bands is already over 1 at 0.3 eV, the lowest energy that is looked at, so no onset is given. A clear window, in which it stays under 1 just above the plasmon, is looked for only where the plasmon lies under 5 eV.", "At 633 nm, depending on the polarisation, it reflects 67% across c and 75% along c, a contrast of 8 points.", "Between 0.5 and 5 eV, a small sphere of it in water absorbs with its most prominent peak at 2.96 eV, where its cross-section for each volume is 46 μm² per μm³ and ε is −2.5 + 5.7i for the polarisation that absorbs most. By 5 eV that cross-section has risen further, to 67. The sphere's plasmon needs ε₁ near −3.5 and a small ε₂.", "From 2.69 eV to 3.23 eV, ε₁ is negative for one polarisation and positive for another, and that is the widest of several such stretches. But to count as hyperbolic it has to be larger in size than ε₂ in both, and no such range is 0.05 eV wide. Within that stretch it comes nearest at 3.01 eV, where ε is −1.9 + 5.6i across c and 2.1 + 6.1i along c."]}, "run_times": {"this_property": ["r²SCAN single point with independent-particle optics (10 atoms, 300 k-points, 75-point k-mesh for the optics, 158 bands, k·p interpolation between the k-points): 81 s on 4 vCPUs (AMD EPYC)."]}}